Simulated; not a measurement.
{"formula": "Sr2MgGa4Sn3", "space_group": "P-4m2", "property": "relaxed structure and formation energy", "method": {"name": "r²SCAN", "program": "dft", "known_error": "On alloys and other crystals with few anions or none in our tests, it missed measured formation enthalpies by 0.05 eV per atom and volumes by 1.5% on average. Its competing phases and elements may have used any of our builds. Put on one zero, their energies agreed within 0.13 meV per atom in nine of ten, but about one magnetic run in fifty ended in another state."}, "notes": ["A learned potential took the relaxation's first steps, and DFT finished it. No distortion of lower symmetry was looked for, except any that an order of spins or orbitals brings, so the crystal may be unstable against one.", "The values with spin–orbit coupling rest on a further run, with no atom moved. All the others leave it out.", "The hull is built from a list of measured and predicted phases of these elements, in the same method. Most of those were relaxed by a learned potential and then loosely by DFT, which in a few left the potential's cell as it was.", "The states at the Fermi level are averaged over about 0.1 eV.", "A label such as Ga1 counts that element's sites, in the structure's order.", "Our list of phases has no other structure of this formula, so none was compared.", "r²SCAN puts grey tin, the reference for Sn, about 0.1 eV per atom too far below white tin, the metal (against the real difference in Mehl et al., arXiv:2010.07168). So a metal's formation energy can be about 0.1 eV too high for each Sn atom, as our fit to measured intermetallics also finds, with a wide scatter. That changes its energy above the hull only where elemental Sn is a competing phase."], "values": {"formation_energy_eV_per_atom": -0.342, "energy_above_hull_meV_per_atom": 118, "cohesive_energy_eV_per_atom": 2.99, "band_gap_eV": 0.0, "states_at_fermi_level_per_eV_per_atom": 0.31, "unenhanced_sommerfeld_coefficient_mJ_per_K2_per_mol_of_atoms": 0.73, "density_g_per_cm3": 5.4, "volume_Å3_per_atom": 25.68, "magnetic_order": "none", "formation_energy_with_spin_orbit_eV_per_atom": -0.342, "band_gap_with_spin_orbit_eV": 0.0, "states_at_fermi_level_with_spin_orbit_per_eV_per_atom": 0.31, "dimensions_of_bonding": 3, "is_polar": false, "nearest_neighbours_Å": {"Ga–Sn": 2.68, "Mg–Ga": 2.8, "Sr–Ga": 3.6}, "neighbours": {"Sr": "8 Ga (4 at 3.60 and 4 at 3.70 Å), 6 Sn (4 at 3.67 and 2 at 3.69 Å) and 2 Mg at 3.69 Å [1 more Sn at 4.03 Å]", "Mg": "4 Ga at 2.80 Å, 4 Sn at 3.43 Å and 4 Sr at 3.69 Å [distorted cuboctahedron]", "Ga1 and Ga2": "4 Sn at 2.79 Å, 4 Ga at 3.43 Å and 4 Sr at 3.60 Å", "Ga3": "3 Sn (1 at 2.68 and 2 at 2.80 Å), 2 Mg at 2.80 Å and 4 Sr at 3.70 Å", "Sn1": "4 Ga at 2.80 Å, 4 Mg at 3.43 Å and 4 Sr at 3.69 Å [distorted cuboctahedron]", "Sn2": "5 Ga (1 at 2.68 and 4 at 2.79 Å) and 4 Sr at 3.67 Å [1 more Sr at 4.03 Å]"}, "lowest_mixture_of_other_formulas": [{"formula": "SrGa4", "space_group": "I4/mmm", "share_of_atoms": 0.5, "formation_energy_eV_per_atom": -0.479, "structure_is_from": "the Materials Project"}, {"formula": "SrSn2", "space_group": "P6_3mc", "share_of_atoms": 0.3, "formation_energy_eV_per_atom": -0.604, "structure_is_by_analogy": true}, {"formula": "Mg2Sn", "space_group": "Fm-3m", "share_of_atoms": 0.15, "formation_energy_eV_per_atom": -0.26, "structure_is_from": "the Materials Project"}, {"formula": "Sn", "share_of_atoms": 0.05}], "energy_above_that_mixture_meV_per_atom": 118}, "structure": {"cell": {"a": 4.856, "c": 10.891}, "sites": [["Sr", "2g", 0, 0.5, 0.2554], ["Mg", "1a", 0, 0, 0], ["Ga", "1c", 0.5, 0.5, 0.5], ["Ga", "1d", 0, 0, 0.5], ["Ga", "2g", 0, 0.5, 0.8715], ["Sn", "1b", 0.5, 0.5, 0], ["Sn", "2g", 0, 0.5, 0.6253]], "relaxed_in": "r²SCAN", "before_relaxation": {"source": "a calculated one from the Alexandria database", "space_group": "P-4m2", "cell": {"a": 4.702, "c": 11.977}, "sites": [["Sr", "2g", 0, 0.5, 0.25], ["Mg", "1a", 0, 0, 0], ["Ga", "1c", 0.5, 0.5, 0.5], ["Ga", "1d", 0, 0, 0.5], ["Ga", "2g", 0, 0.5, 0.8648], ["Sn", "1b", 0.5, 0.5, 0], ["Sn", "2g", 0, 0.5, 0.6324]]}}, "notes_on_the_results": {"notes": ["The formation energy is relative to fcc Sr (ferromagnetic in r²SCAN, unlike the real metal; the moments lower that metal by about 8 meV per Sr atom), hcp Mg, α-Ga and grey Sn.", "No moments survive from a start with parallel spins."]}, "run_times": {"relaxation_and_ground_state": ["The learned potential PET-MAD, first guess at the structure, which DFT may not use (10 atoms): 15 s on 4 vCPUs (Intel Xeon).", "r²SCAN single point, 4 runs (10 atoms): from 19 s (128 k-points, light settings) to 46 s (384 k-points) on 4 vCPUs (Intel Xeon), summing to 2.1 min.", "r²SCAN relaxation (10 atoms, 144 k-points, 8 steps): 18 s on 16 vCPUs (Intel Xeon).", "r²SCAN single point with band energies (10 atoms, 192 k-points, bands at 101 k-points): 28 s on 16 vCPUs (Intel Xeon).", "r²SCAN single point with density of states (10 atoms, 72 k-points, 576-point k-mesh for the density of states): 22 s on 4 vCPUs (AMD EPYC).", "r²SCAN+SOC single point with density of states (10 atoms, 72 k-points, 576-point k-mesh for the density of states): 54 s on 16 vCPUs (Intel Xeon).", "Together these used 37 vCPU-minutes."]}}